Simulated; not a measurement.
{"formula": "BaPtTeO6", "space_group": "P312", "property": "refractive index and optical absorption", "method": {"name": "r²SCAN by independent particles, moved to HSE06's gap, without excitons, local fields, phonons or spin–orbit coupling", "program": "dft", "known_error": "In our tests on 54 crystals with direct gaps over 1.2 eV, it missed the refractive index measured below the gap by 3% on average, while Abbe numbers were about a quarter too high, and absorption near the edge was often only half the measured."}, "notes": ["If p, d or f levels of Pt and Te form a band edge, spin–orbit coupling mixes them, which can brighten a weak or forbidden transition, though not one that parity forbids, and can shrink the spread between polarisations.", "If this gap lies between the filled and the empty d levels of Pt, excitations within that shell can absorb light far below it.", "The onsets share the error of HSE06's gap. We have no test on such crystals, and in our tests on nine compounds of Pd, Pt or Ir without moments, none an oxide, fluoride or chloride, HSE06 missed the measured gap by 0.3 eV on average, either way.", "Coordinates of k are in the reciprocal axes of the conventional cell.", "The remaining notes are on the crystal's structure and ground state.", "In our tests on compounds of Rh, Ir, Pd, Pt or Au with oxygen or a halogen, the gap in r²SCAN was typically 30 to 50% narrower than HSE06's, which may itself be too wide.", "With spin–orbit coupling a gap in r²SCAN is usually too narrow, so it needn't be nearer the real one than the gap without."], "caution": "Some of these results are doubtful; see the notes after them.", "structure": {"cell": {"a": 5.255, "c": 5.831}, "sites": [["Ba", "1a", 0, 0, 0], ["Pt", "1d", "1/3", "2/3", 0.5], ["Te", "1f", "2/3", "1/3", 0.5], ["O", "6l", 0.3773, 0.01, 0.6865]], "relaxed_in": "r²SCAN", "starting_structure": "a calculated one, made by putting other elements into a structure from the Materials Project or the Crystallography Open Database and relaxing it with the learned potential PET-OMat"}, "values": {"refractive_index_at_long_wavelengths": 1.99, "electronic_permittivity": 3.97, "refractive_index_at_589_nm": 2.04, "refractive_index_at_589_nm_by_polarisation": {"across c": 2.1, "along c": 1.94}, "birefringence_at_long_wavelengths": 0.136, "birefringence_at_589_nm": 0.157, "abbe_number": 26, "onset_of_direct_absorption_at_1_per_μm_eV": 4.06, "onset_above_band_gap_eV": 0.1, "onset_of_direct_absorption_at_10_per_μm_eV": 4.28, "direct_absorption_at_589_nm_per_μm": 0, "efficiency_of_an_ideal_solar_cell_0.5_μm_thick_by_direct_absorption_percent": 0.0}, "ground_state": {"method": "r²SCAN", "program": "dft", "energy_above_hull_meV_per_atom": 0, "magnetic_order": "none"}, "notes_on_the_results": {"notes": ["Every transition is moved up by 1.31 eV, which makes the least direct gap 3.97 eV, as in HSE06. That is also its band gap, to within 0.02 eV.", "The transition across r²SCAN's least direct gap, at a point near k = (0.33, 0.33, 0.01), is weak: its Kane energy 2|p|²/m is 0.05 eV, as a mean over polarisations (0.00 across c and 0.16 along c). The first transition at that point whose mean Kane energy is 1 eV or more lies 1.73 eV higher.", "Some polarisation reaches 1 per μm at 3.97 eV, and at 4.12 eV all of them do, a spread of 0.15 eV. By axis, it is first reached at 4.12 eV across c and 3.97 eV along c.", "Up to 11 eV, the mean ε₂, smoothed, has peaks of 1.9 at 4.7 eV, 4.9 at 6.2 eV, 5.1 at 7.0 eV and 5.4 at 7.5 eV.", "Spin–orbit coupling, which is left out, narrows the least direct gap by 0.19 eV, and may move the onsets by as much."]}, "run_times": {"this_property": ["HSE06 single point with band energies (9 atoms, 81 k-points, bands at 4 k-points): 21 s on 16 vCPUs (AMD EPYC).", "r²SCAN single point with independent-particle optics, 2 runs (9 atoms, 150 k-points): 21 s (1 k-point for the optics, 26 empty bands) and 21 min (40 empty bands) on 4 vCPUs (AMD EPYC).", "Together these used 89 vCPU-minutes."]}}